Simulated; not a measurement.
{"formula": "NaCaAlH6", "space_group": "F-43m", "property": "band gap", "method": {"name": "HSE06, without phonons or spin–orbit coupling, but for the values that name the coupling", "program": "dft", "known_error": "In our tests on 150 semiconductors to which it gave 1 to 4 eV, HSE06 missed the measured gap by 0.3 eV on average, and was up to about 1 eV too narrow in ionic ones."}, "structure": {"cell": {"a": 7.141}, "sites": [["Na", "4a", 0, 0, 0], ["Ca", "4b", 0.5, 0.5, 0.5], ["Al", "4c", 0.25, 0.25, 0.25], ["H", "24g", 0.0088, 0.25, 0.25]], "relaxed_in": "r²SCAN", "starting_structure": "a calculated one, made by putting other elements into a structure from the Materials Project or the Crystallography Open Database and relaxing it with the learned potential PET-OMat"}, "values": {"band_gap_eV": 3.21, "gap_type": "direct", "valence_top_at": "X", "conduction_bottom_at": "X", "least_direct_gap_eV": 3.21, "band_gap_with_spin_orbit_eV": 3.21}, "ground_state": {"method": "r²SCAN", "program": "dft", "energy_above_hull_meV_per_atom": 20, "band_gap_eV": 2.74, "magnetic_order": "none"}, "notes_on_the_results": {"notes": ["Spin–orbit coupling doesn't change the gap in r²SCAN on this structure, and so is taken not to change HSE06's."]}, "run_times": {"this_property": ["HSE06 single point with band energies (9 atoms, 5×5×5 k-mesh, bands at 1 k-point): 5 s on 16 vCPUs (Intel Xeon).", "r²SCAN+SOC single point with band energies (9 atoms, 5×5×5 k-mesh, with a search for the band edges over many further k-points): 18 s on 16 vCPUs (Intel Xeon).", "Together these used 6.1 vCPU-minutes.", "Of these, the runs added for a study of the band edges with spin–orbit coupling (methods run: r²SCAN+SOC) used 4.8 vCPU-minutes.", "A calculation may also rest on runs that weren't added for it."]}}